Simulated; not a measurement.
{"formula": "ZnNiO(AsO4)", "space_group": "Pnma", "property": "magnetic ground state among collinear orders", "method": {"name": "r²SCAN+U (U = 2.4 eV on Ni)", "program": "dft", "known_error": "On oxides and halides with a U in our tests, it told rightly whether a magnet has a net moment or is an antiferromagnet in 158 of 184, missed measured ordered moments by 0.3 μB on average, and gave an order to 10 of 11 that really have none. Its competing phases and elements may have used any of our builds. Put on one zero, their energies agreed within 0.13 meV per atom in nine of ten, but about one magnetic run in fifty ended in another state."}, "notes": ["The moments are spins alone, and a site's is that within a sphere whose radius is about 0.4 of its atom's shortest bond.", "A label such as O2 counts that element's sites, in the structure's order.", "In our tests on oxides, the gap in r²SCAN with a U missed measured ones by 0.5 eV on average, and was about as often too wide as too narrow."], "caution": "Some of these results are doubtful; see the notes after them.", "values": {"magnetic_order": "ferromagnetic", "kind_of_order_is_decided_in_this_method": true, "net_moment_μB_per_formula_unit": 1.0, "magnetisation_T": 0.12, "site_moments_μB": {"Ni": 1.1, "O2": 0.05, "O3": -0.22}, "list_of_orders": [{"order": "parallel spins", "energy_meV_per_magnetic_atom": 0}, {"order": "spins opposed in none of the Ni–Ni pairs at 2.98 Å, half at 5.62 Å and none at 5.95 Å", "energy_meV_per_magnetic_atom": 2.1}, {"order": "spins opposed in none of the Ni–Ni pairs at 2.98 Å, all at 5.62 Å and none at 5.95 Å", "energy_meV_per_magnetic_atom": 4.6}, {"order": "spins opposed in half of the Ni–Ni pairs at 2.98 Å, half at 5.62 Å and none at 5.95 Å", "energy_meV_per_magnetic_atom": 5.9}, {"order": "spins opposed in all of the Ni–Ni pairs at 2.98 Å, all at 5.62 Å and none at 5.95 Å", "energy_meV_per_magnetic_atom": 7.6}]}, "structure": {"cell": {"a": 7.805, "b": 5.953, "c": 8.079}, "sites": [["Zn", "4c", 0.0081, 0.25, 0.3103], ["Ni", "4a", 0, 0, 0], ["As", "4c", 0.3446, 0.25, 0.8202], ["O", "4c", 0.0031, 0.25, 0.5406], ["O", "4c", 0.1476, 0.25, 0.9059], ["O", "4c", 0.3925, 0.25, 0.4047], ["O", "8d", 0.1413, 0.5119, 0.2042]], "relaxed_in": "r²SCAN+U (U = 2.4 eV on Ni)", "starting_structure": "a calculated one from the Alexandria database"}, "ground_state": {"method": "r²SCAN+U", "program": "dft", "energy_above_hull_meV_per_atom": 77}, "notes_on_the_results": {"notes": ["By their coarse meshes of k-points, the list's energies can be several meV off.", "This is the lowest state found from 13 collinear starts. The list's distances and energies, per Ni, are from rougher runs with fewer k-points, on the structure relaxed from parallel spins. With the full k-points, and relaxed only where that promised a gain, the best other state lies 2.1 meV per Ni higher. The gap depends on the magnetic order: on the k-points of the final runs in r²SCAN+U, an order with opposed spins at +2.1 meV per Ni has a gap about 0.5 eV wider than the given order's. The list leaves out further states, from +6.1 up.", "The electrons with a U may settle in several states, and this is the lowest that a search found in this cell."]}}